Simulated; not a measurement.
{"formula": "Ba4SrGa5Sn", "space_group": "P-6m2", "property": "surface energy and work function", "of": {"face": "(1 0 -1 1)", "terminations": ["BaGa, with BaSr at 0.63 Å beneath it as cut", "BaGa, with Ba at 0.96 Å beneath it as cut"]}, "method": {"name": "r²SCAN on a slab", "program": "dft", "known_error": "In our r²SCAN tests, work functions were 0.2 eV too low on average and up to 0.7 (37 faces of 16 crystals), and five elements' mean surface energies within 21% of measurement; compounds' are untested."}, "notes": ["The surface stress is rough: in our test on one face of a metal, it went from 0.8 to 1.9 N/m with the mesh and the thickness.", "The cut breaks 15.4 Ba–Ga (3.44 to 3.69 Å), 7.0 Ba–Ba (3.69 to 4.43 Å), 5.6 Ga–Ga (2.66 to 3.25 Å), 4.2 Ba–Sn (4.09 Å), 4.2 Ba–Sr (4.09 Å), 1.4 Sr–Ga (3.55 Å) and 1.4 Sr–Sn (3.44 Å) bonds per nm², for the two new faces together.", "The slab's two sides differ, so its energy and stress are their means, and any pair of numbers is in the order of the terminations.", "The slab is bare and stoichiometric. A learned potential (PET-OMat) chose its cut and starting positions, from which r²SCAN relaxed it, with its middle held. A reconstruction may have been missed, and no other thickness was tried.", "The values leave out spin–orbit coupling."], "structure": {"cell": {"a": 5.958, "c": 10.861}, "sites": [["Ba", "2g", 0, 0, 0.3302], ["Ba", "2h", "1/3", "2/3", 0.204], ["Sr", "1e", "2/3", "1/3", 0], ["Ga", "2i", "2/3", "1/3", 0.3269], ["Ga", "3k", 0.485, 0.515, 0.5], ["Sn", "1a", 0, 0, 0]], "relaxed_in": "r²SCAN", "starting_structure": "a calculated one from the Open Quantum Materials Database", "slab": {"atoms": 33, "thickness_A": 14.0, "surface_cell": {"a": 5.96, "b": 12.39, "gamma": 76.1}}}, "values": {"mean_surface_energy_J_per_m2": 0.62, "work_function_eV": [2.23, 2.26], "mean_tensile_surface_stress_averaged_over_directions_N_per_m": 0.5, "outer_atoms_move_out_from_slab_middle_A": [{"Ga": -0.31, "Ba": 0.18}, {"Ba": -0.04, "Ga": -0.36}]}, "ground_state": {"method": "r²SCAN", "program": "dft", "energy_above_hull_meV_per_atom": 12, "magnetic_order": "none"}, "notes_on_the_results": {"notes": ["Another cut of this face gives 0.69 J/m², as the mean of its two sides."]}, "run_times": {"this_property": ["The learned potential PET-OMat, first guess at the structure, which DFT may not use (11 atoms): 7 s on 4 vCPUs (AMD EPYC).", "The learned potential PET-OMat, screening and relaxations of candidate slabs, 3 runs (at most 112 atoms): from 61 s (1 face) to 3.9 min (12 faces) on 16 vCPUs, summing to 6.6 min.", "r²SCAN relaxation in a fixed cell, 6 runs (cell with vacuum): from 18 s (11 atoms, 49 k-points, 4 steps) to 3.2 min (33 atoms, 21 k-points, 6 steps) on 16 vCPUs, summing to 7.3 min.", "r²SCAN single point, 2 runs (11 atoms): 54 s (100 k-points, cell with vacuum) and 70 s (600 k-points) on 4 vCPUs (Intel Xeon).", "r²SCAN single point, 8 runs: from 56 s (22 atoms, 50 k-points, cell with vacuum) to 3.2 min (33 atoms, 50 k-points, cell with vacuum) on 16 vCPUs, summing to 14 min.", "Together these used 7.6 vCPU-hours.", "These runs were for 6 cuts of its faces together."]}}